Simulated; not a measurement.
{"formula": "K2NaPbF6", "space_group": "P2_1/c", "property": "Bader charges", "method": {"name": "r²SCAN, with Bader's analysis of the density", "program": "our DFT code", "known_error": "In our tests on over 100 crystals, our DFT code's and VASP's mean charges of an element differed by 0.01 e in the median, and by about 0.3 e at most, in perchlorates, where our DFT code's match a calculation with all the electrons."}, "notes": ["A Bader charge is not an oxidation state: in a salt it's usually smaller, and in an alloy it also counts how the atoms share the space.", "Our own script averages the atoms' charges, and gives any maximum of the density on a bond between two like atoms of a non-metal or metalloid to those atoms.", "The values leave out spin–orbit coupling.", "The remaining notes are on the crystal's structure and ground state.", "r²SCAN can choose the wrong magnetic order, or give one to a crystal that really has none."], "caution": "The crystal's structure or ground state is in some doubt; see the notes after the results.", "values": {"mean_charges_e": {"K": 0.9, "Na": 0.9, "Pb": 1.95, "F": -0.78}, "mean_basin_volumes_Å3": {"K": 19.7, "Na": 8.0, "Pb": 16.8, "F": 17.3}}, "structure": {"cell": {"a": 6.134, "b": 6.287, "c": 10.604, "beta": 124.77}, "sites": [["K", "4e", 0.2347, 0.049, 0.7484], ["Na", "2a", 0, 0, 0], ["Pb", "2d", 0.5, 0, 0.5], ["F", "4e", 0.1625, 0.2042, 0.4545], ["F", "4e", 0.2486, 0.7112, 0.4509], ["F", "4e", 0.3411, 0.0313, 0.2515]], "relaxed_in": "r²SCAN", "starting_structure": "a calculated one from the Alexandria database"}, "ground_state": {"method": "r²SCAN", "program": "our DFT code", "energy_above_hull_meV_per_atom": 56, "magnetic_order": "antiferromagnetic"}, "notes_on_the_results": {"notes": ["The remaining notes are on the crystal's structure and ground state.", "In r²SCAN, a gap as narrow as this crystal's is often half the real one, or less.", "By the formula's charges, its Pb has a partly filled s shell, so in the real crystal those ions may split into two valences, and have no moments. In our tests the lowest forms of BaBiO₃, SrBiO₃ and BiO₂ had two Bi sites and no moments."]}, "run_times": {"this_property": ["Our DFT code, r²SCAN single point with Bader charges (20 atoms, 120 k-points, spin-polarised): 71 s on 16 vCPUs (Intel Xeon)."]}}